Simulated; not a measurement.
{"formula": "CoNiIr2", "space_group": "C2/m", "property": "Mössbauer parameters", "of": {"nucleus": "193Ir"}, "method": {"name": "r²SCAN", "program": "dft", "known_error": "These runs use the DFT code's usual PAW data, as the ground state did."}, "notes": ["The hyperfine field rests on the calculated magnetic order, leaves out its orbital and dipolar parts, which can be as large, and isn't given as a value. It has hardly been tested at this nucleus, and may be several times off.", "Spin–orbit coupling is left out, which can move the gradients at and beside Ir. In our tests it moved some heavy elements' by next to nothing, and Bi's in Bi₂Se₃ by over half.", "The gradients are those of the magnetic state, whose order, uneven filling of the orbitals or slight distortion can give a site a gradient or an asymmetry that the structure's symmetry forbids.", "The remaining notes are on the crystal's structure and ground state.", "r²SCAN puts the magnetic metals Cr, Fe and Co too low in energy beside many of their compounds, so one that has been made can seem unstable, most of all where that element is among its competing phases.", "r²SCAN can give a metal moments that are too large, or that the real one lacks, and can choose the wrong order."], "structure": {"cell": {"a": 8.524, "b": 2.648, "c": 4.611, "beta": 100.16}, "sites": [["Co", "2a", 0, 0, 0], ["Ni", "2d", 0, 0.5, 0.5], ["Ir", "4i", 0.2513, 0, 0.7493]], "relaxed_in": "r²SCAN", "starting_structure": "a calculated one from the Alexandria database"}, "values": {"sites": {"Ir": {"isomer_shift_mm_per_s": 0.68, "quadrupole_splitting_mm_per_s": 0.66, "Vzz_1e21_V_per_m2": 4.22, "asymmetry": 0.29, "Vzz_axis": "at 35° to its shortest bond (to Ni)", "contact_hyperfine_field_T": null}}}, "ground_state": {"method": "r²SCAN", "program": "dft", "energy_above_hull_meV_per_atom": 38, "magnetic_order": "ferromagnetic"}, "notes_on_the_results": {"notes": ["The parameters are for atoms at rest. Velocities are for the γ ray of 73 keV. The splitting has the sign of eQVzz, for the ground level's tabulated quadrupole moment Q of +751 mb (Stone, IAEA, INDC(NDS)-0833, 2021).", "At Ir, a coarser mesh of k-points changes the quadrupole splitting by 0.04 mm/s.", "At Ir the calculation gives a contact hyperfine field of −36.6 T, counted as positive along the crystal's net spin moment.", "By Löwdin's projections in the DFT code, Ir's d orbitals hold 7.97 electrons, and dxy + dx²−y² − (dxz + dyz)/2 − dz² is −0.22, with z along the axis of Vzz. These counts move charge from anions to cations, so they compare only between sites with like neighbours, and to about 0.03 electron. A positive imbalance makes Vzz more positive, but uneven p orbitals, which aren't counted, often outweigh it.", "The isomer shift is against Ir metal, from the density at the nucleus by a straight line that is fitted to the measured shifts of 7 sites. So few sites make the known error itself unsure, and five of them are complex ions, which we calculated in salts of our own choice."]}, "run_times": {"this_property": ["r²SCAN single point with electric field gradients (4 atoms, 20,280 k-points, spin-polarised): 4.9 min on 16 vCPUs (Intel Xeon).", "r²SCAN single point with electric field gradients on a coarser k-mesh as a check (4 atoms, 8,192 k-points, spin-polarised): 2.4 min on 16 vCPUs (Intel Xeon).", "r²SCAN single point (4 atoms, 4,752 k-points, spin-polarised): 89 s on 16 vCPUs (AMD EPYC).", "Together these used 2.4 vCPU-hours."]}}